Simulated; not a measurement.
{"formula": "Cu2Te2O5Cl2", "space_group": "P-4", "property": "surface energy and band edges", "of": {"face": "(1 1 0)", "termination": "O, with Cl at 0.25 Å beneath it as cut"}, "method": {"name": "r²SCAN on a slab, with HSE06 for the band edges that are marked so", "program": "dft", "known_error": "Magnets with a gap are untested, and on ten faces of other crystals ionisation energies were on average 0.8 eV too low in r²SCAN and 0.4 eV off in HSE06, and up to 1.7 and 1.1 too low."}, "notes": ["The slab was started in the crystal's magnetic order, and no other was tried at the face.", "The moments are sizes, for each element's outermost atoms, however deep those lie. Each is within a sphere whose radius is about 0.4 of its atom's shortest bond, so a change in that bond at the face changes the value by that alone.", "The cut breaks 2.9 Cu–O (1.98 Å) bonds per nm², besides 2.9 Cu–O (2.56 Å) contacts, for the two new faces together.", "The slab's atoms weren't shaken in DFT, so any distortion that orders the orbitals at the face may have been missed. In our tests with a U on six faces whose ions have a choice of orbitals, shaking lowered two surface energies, by 12 and 23%.", "The slab is bare and stoichiometric. A learned potential (PET-OMat) chose its cut and starting positions, from which r²SCAN relaxed it, with its middle held. A reconstruction may have been missed.", "The values leave out spin–orbit coupling.", "The remaining notes are on the crystal's structure and ground state.", "r²SCAN can choose the wrong magnetic order, or give one to a crystal that really has none."], "caution": "The crystal's structure or ground state is in some doubt; see the notes after the results.", "structure": {"cell": {"a": 7.695, "c": 6.322}, "sites": [["Cu", "4h", 0.0419, 0.2286, 0.1543], ["Te", "4h", 0.1454, 0.3256, 0.6391], ["Cl", "4h", 0.2698, 0.4044, 0.1845], ["O", "2g", 0, 0.5, 0.7733], ["O", "4h", 0.0302, 0.7331, 0.4442], ["O", "4h", 0.0799, 0.1678, 0.8579]], "relaxed_in": "r²SCAN", "starting_structure": "a measured one from the Crystallography Open Database", "slab": {"atoms": 132, "thickness_A": 16.3, "surface_cell": {"a": 10.88, "b": 12.64, "gamma": 90.0}}}, "values": {"surface_energy_J_per_m2": 0.25, "ionisation_energy_eV": 6.64, "electron_affinity_eV": 5.12, "ionisation_energy_hse06_eV": 7.46, "electron_affinity_hse06_eV": 4.05, "gap_at_face_eV": 1.52, "tensile_surface_stress_averaged_over_directions_N_per_m": 0.4, "outer_atoms_move_out_from_slab_middle_A": {"O": -0.05}, "moment_within_spheres_of_topmost_atoms_μB": {"Cu": 0.64}, "their_moment_within_spheres_in_the_crystal_μB": {"Cu": 0.64}}, "ground_state": {"method": "r²SCAN", "program": "dft", "energy_above_hull_meV_per_atom": 0, "magnetic_order": "antiferromagnetic"}, "notes_on_the_results": {"notes": ["The remaining notes are on the crystal's structure and ground state.", "Without a U, the gap in r²SCAN of a compound with moments on an open d shell can be several times too narrow."]}, "run_times": {"this_property": ["The learned potential PET-OMat, first guess at the structure, which DFT may not use (44 atoms): 11 s on 4 vCPUs (Intel Xeon).", "The learned potential PET-OMat, screening and relaxations of candidate slabs, 4 runs: from 3.0 min (at most 96 atoms, 1 face) to 13 min (at most 192 atoms, 8 faces) on 16 vCPUs, summing to 24 min.", "r²SCAN relaxation in a fixed cell, 6 runs (4 k-points, spin-polarised, cell with vacuum): from 97 s (88 atoms, 6 steps) to 4.2 min (132 atoms, 8 steps) on 16 vCPUs, summing to 17 min.", "r²SCAN single point, 12 runs (spin-polarised): from 13 s (44 atoms, 16 k-points) to 6.2 min (132 atoms, 9 k-points, cell with vacuum) on 16 vCPUs, summing to 18 min.", "r²SCAN single point with band energies, 4 runs (spin-polarised): from 12 s (44 atoms, 16 k-points, bands at 1 k-point) to 8.3 min (132 atoms, 4 k-points, bands at 12 k-points, cell with vacuum) on 16 vCPUs, summing to 19 min.", "HSE06 single point with band energies (44 atoms, 2×2×2 k-mesh, bands at 1 k-point, spin-polarised): 33 s on 32 vCPUs (AMD EPYC).", "HSE06 single point, 3 runs (88 atoms, spin-polarised, cell with vacuum): from 3.8 min (2 k-points) to 14 min (4 k-points) on 16 vCPUs, summing to 26 min.", "Together these used 28 vCPU-hours.", "These runs were for 3 cuts of its faces together."]}}